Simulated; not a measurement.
{"formula": "Eu6ReO12", "space_group": "R-3", "property": "plasma frequency and Fermi velocity", "method": {"name": "r²SCAN", "program": "The DFT code and BoltzTraP2 26.3.1", "known_error": "In our tests on 28 metals, its plasma frequencies missed the measured ones by 13% in the median and were mostly too high, most of all in the magnets Fe and FeSn, at 1.7 and 2.6 times the measured."}, "notes": ["BoltzTraP2 interpolated the bands from 376 irreducible k-points. The sums over the Fermi surface are at 300 K, without spin–orbit coupling. The plasma frequency is Drude's, unscreened. All electrons are taken to have one mean free path λ, which isn't calculated. Correlations that make electrons heavier are left out.", "r²SCAN puts europium's filled 4f states too high, so the real crystal may be a semiconductor, with no Fermi surface.", "These are the figures of the magnetic order that is given, and can change much with that order.", "The remaining notes are on the crystal's structure and ground state.", "r²SCAN can make the volume of a compound of divalent Eu 5% too small. It also binds trivalent Eu too weakly, by about 0.6 eV for each Eu atom beyond its usual error, in our test against measurement.", "r²SCAN can choose the wrong magnetic order in a metal."], "caution": "The crystal's structure or ground state is in some doubt; see the notes after the results.", "structure": {"cell": {"a": 9.966, "c": 9.631}, "sites": [["Eu", "18f", 0.0434, 0.2538, 0.6461], ["Re", "3a", 0, 0, 0], ["O", "18f", 0.0329, 0.226, 0.4016], ["O", "18f", 0.0403, 0.1746, 0.8915]], "relaxed_in": "r²SCAN", "starting_structure": "a guess, made by putting other elements into another crystal's structure, and relaxing or resizing it with learned potentials"}, "values": {"plasma_frequency_eV": 0.35, "rms_fermi_velocity_1e5_m_per_s": 0.3, "resistivity_times_mean_free_path_1e-16_ohm_m2": 125, "lowest_plasma_frequency_eV": 0.2, "highest_plasma_frequency_eV": 0.41, "resistivity_times_mean_free_path_along_best_axis_1e-16_ohm_m2": 94.9, "resistivity_times_mean_free_path_along_worst_axis_1e-16_ohm_m2": 337, "spin_polarisation_of_current_percent": 100}, "ground_state": {"method": "r²SCAN", "program": "dft", "energy_above_hull_meV_per_atom": 0, "magnetic_order": "ferromagnetic"}, "notes_on_the_results": {"notes": ["The plasma frequency is 0.41 eV in the ab plane and 0.20 along c, with a root mean square of 0.35.", "The resistivity times λ is 94.9 × 10⁻¹⁶ Ω m² in the ab plane and 337 along c, with a harmonic mean of 125.", "The mean plasma frequency is 0.35 eV for the majority spin and 0.00 eV for the minority spin, which add in squares. In these sums the two spins have 0.79 and 0.00 states per eV and atom. With one relaxation time, the current's spin polarisation is 100%, in favour of the majority spin.", "The remaining notes are on the crystal's structure and ground state.", "Its Eu has a moment of about 6 μB, which marks it as trivalent, or nearly so. The real trivalent ion has no moment in its ground state, since its orbital moment, which is left out here, cancels its spin. r²SCAN also puts its one empty majority-spin 4f level at or just above the Fermi level, which closes any real gap or makes it far too narrow.", "r²SCAN puts europium's filled 4f states too high, which often closes a gap, and then makes its magnetic order unreliable. In that functional the crystal's electrons nearly fill whole bands, so the real one may well be a semiconductor."]}, "run_times": {"this_property": ["r²SCAN single point with band energies, 8 runs (19 atoms, 8×8×8 k-mesh, spin-polarised): from 23 s (bands at 50 k-points) to 1.8 min (bands at 156 k-points) on 16 vCPUs, summing to 8.1 min.", "BoltzTraP2, band interpolation and Boltzmann transport, 3 runs (19 atoms, 9 bands): from 4 s (50 irreducible k-points) to 4 s (376 irreducible k-points) on 4 vCPUs (AMD EPYC), summing to 12 s.", "Together these used 2.2 vCPU-hours."]}}